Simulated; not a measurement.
{"formula": "YSi2", "space_group": "P6/mmm", "property": "electron–phonon coupling and superconductivity", "method": {"name": "An attempt at harmonic phonons and their coupling to the electrons by linear response in r²SCAN, without spin–orbit coupling, and then at the isotropic Eliashberg equations, with an assumed μ* of 0.13, the conventional value (arXiv:cond-mat/9604124), which we take at the phonons' root mean square energy", "program": "dft", "known_error": "In our tests, several metals that have been made had an imaginary phonon in PBEsol, and of the 48 that didn't, three had one in r²SCAN."}, "notes": ["The DFT code relaxed the crystal again in r²SCAN, where its volume is the same. Linear response gave its harmonic phonons and their coupling to the electrons, on a mesh that stands for a supercell 12 Å wide. The electrons' smearing of 0.4 eV, with which the phonons were calculated, can hide a weak charge-density wave. For the sums over the Fermi surface, the phonons and their coupling were interpolated onto a much denser mesh.", "The remaining notes are on the crystal's structure and ground state.", "A real form can lie above another if it is made at high pressure or temperature. DFT can also misrank two forms, as r²SCAN puts rutile above anatase, and hcp Co above bcc."], "caution": "Some of these results are doubtful; see the notes after them.", "structure": {"cell": {"a": 4.066, "c": 4.002}, "sites": [["Y", "1a", 0, 0, 0], ["Si", "2d", "1/3", "2/3", 0.5]], "relaxed_in": "r²SCAN", "starting_structure": "a calculated one from the Materials Project"}, "values": {"electron_phonon_coupling_lambda": null, "superconducting_temperature_K": null}, "ground_state": {"method": "r²SCAN", "program": "dft", "energy_above_hull_meV_per_atom": 96, "magnetic_order": "none"}, "notes_on_the_results": {"notes": ["No value is given. In r²SCAN it has an imaginary harmonic phonon, of 2.0i meV at q = (0.13, 0.13, 0) in the reciprocal axes of the cell that is given, but the energy's curvature along that mode is only −0.044 eV/Å². That is small enough to be an error of the meshes or the functional. In that phonon, Si has 70% of the atoms' mean square displacement and Y 30%. That displacement is 100% in the plane of a and b. Of the mean square motion between Si and its nearest neighbours (Si), 1% is along the bonds and the rest across them. There were 7 runs, in which the phonons' mesh, the k-points and the Fermi surface's mesh stood for supercells of the following widths. At 12, 36 and 96 Å, some phonons came out imaginary between the calculated wavevectors, and λ was 1.13. At 16, 32 and 112 Å, some phonons came out imaginary between the calculated wavevectors. At 20, 40 and 112 Å, a calculated phonon was imaginary, at 2.7i meV. At 20, 60 and 112 Å, a calculated phonon was imaginary, at 2.2i meV. At 24, 72 and 112 Å, the same happened. At 28, 56 and 112 Å, a calculated phonon was imaginary, at 2.0i meV. At 32, 64 and 112 Å, the same happened. The last run that gave numbers is the one at 12, 36 and 96 Å.", "The run's numbers follow all the same. They may be far off.", "Coupling: λ = 1.13, with 0.64 states per eV per atom at r²SCAN's Fermi level. The density of states is averaged over much less than 0.1 eV, and a mean over that range differs from it. The phonons that couple have a logarithmic mean of 17.1 meV and a root mean square of 24.3 meV, so λ⟨ω²⟩ = 667 meV². That product goes inversely as the mass of the atoms that move, so it weighs light atoms most, and compares the strength of scattering only between crystals of like masses. The highest phonon is 52.9 meV.", "Phonons under 16.0 meV give half of λ. By wavevector, the 41% of the zone that couples most strongly gives half. The three lowest of the 9 branches give 49%. By the atoms that move, Y gives 0.48 and Si gives 0.65.", "Transition: the isotropic Eliashberg equations give 14.2 K with an assumed repulsion of μ* = 0.13 at the phonons' root mean square energy, 16.8 K with 0.10 and 11.8 K with 0.16. McMillan's formula gives 14.4 K, and Allen and Dynes's 15.5 K.", "The anisotropic equations, which let the gap vary over the Fermi surface as it can in a clean crystal, and follow the density of states away from the Fermi level, give 14.3 K. At a quarter of that temperature, the middle 90% of the states at the Fermi level have gaps of 2.22 to 2.80 meV, a spread of 24% of their mean.", "The coupling makes the electrons 1 + λ = 2.13 times as heavy, and with that their heat capacity over the temperature is γ = 9.66 mJ/(mol K²) per formula unit. The bands alone give a plasma energy of E = 7.1 eV and a Fermi speed of v = 0.75 × 10⁶ m/s, in the mean over directions. Without defects, the London penetration depth is then ħc√(1 + λ)/E = 41 nm. Mitrović's fit gives a superconducting gap of Δ = 2.43 meV for the isotropic transition, and so a coherence length of ħv/(πΔ(1 + λ)) = 30.6 nm.", "With an eighth of the points on the mesh for the Fermi surface, λ comes out within 1%, and the transition 0.1 K higher. The full mesh's density of states is within 3% of the converged one. These numbers are from the run at 12, 36 and 96 Å. The usual correction of the interpolated phonons, from the Fermi surface's mesh, couldn't be had, so they are interpolated plainly, which can put λ a fifth or more off.", "The remaining notes are on the crystal's structure and ground state.", "Another structure of this formula, one from the Materials Project in space group I4_1/amd, lies 17 meV per atom below the crystal."]}, "run_times": {"this_property": ["r²SCAN single point (3 atoms, 6×6×6 k-mesh): 2 s on 4 vCPUs (Intel Xeon 6975P-C).", "r²SCAN relaxation, 2 runs (3 atoms, 5 steps): 9 s (9×9×9 k-mesh) and 14 s (4,352 k-points) on 4 vCPUs (Intel Xeon).", "r²SCAN DFPT electron–phonon coupling with its ground state, Boltzmann resistivity and Eliashberg equations (3 atoms, 9×9×9 k-mesh, 3×3×3 q-mesh, 24×24×24 fine k- and q-mesh): 5.8 min on 16 vCPUs (AMD EPYC).", "r²SCAN DFPT electron–phonon coupling with its ground state, Boltzmann resistivity and Eliashberg equations, stopped early after an imaginary phonon (3 atoms, 8×8×8 k-mesh, 4×4×4 q-mesh): 12 min on 16 vCPUs (AMD EPYC).", "r²SCAN DFPT electron–phonon coupling with its ground state, Boltzmann resistivity and Eliashberg equations, stopped early after an imaginary phonon, 5 runs (3 atoms): from 2.0 min (10×10×10 k-mesh, 5×5×5 q-mesh) to 1.7 h (16×16×16 k-mesh, 8×8×8 q-mesh) on 60 vCPUs (Intel Xeon), summing to 3.7 h.", "Together these used 228 vCPU-hours."]}}